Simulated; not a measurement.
{"formula": "CaCo4Ge6", "space_group": "I-42m", "property": "plasma frequency and Fermi velocity", "method": {"name": "r²SCAN", "program": "The DFT code and BoltzTraP2 26.3.1", "known_error": "In our tests on 28 metals, its plasma frequencies missed the measured ones by 13% in the median and were mostly too high, most of all in the magnets Fe and FeSn, at 1.7 and 2.6 times the measured."}, "notes": ["BoltzTraP2 interpolated the bands from 126 irreducible k-points. The sums over the Fermi surface are at 300 K, without spin–orbit coupling. The plasma frequency is Drude's, unscreened. All electrons are taken to have one mean free path λ, which isn't calculated. Correlations that make electrons heavier are left out.", "The remaining notes are on the crystal's structure and ground state.", "r²SCAN puts the magnetic metals Cr, Fe and Co too low in energy beside many of their compounds, so one that has been made can seem unstable, most of all where that element is among its competing phases."], "values": {"plasma_frequency_eV": 2.65, "rms_fermi_velocity_1e5_m_per_s": 3.43, "resistivity_times_mean_free_path_1e-16_ohm_m2": 27.1, "lowest_plasma_frequency_eV": 1.66, "highest_plasma_frequency_eV": 3.03, "resistivity_times_mean_free_path_along_best_axis_1e-16_ohm_m2": 21.5, "resistivity_times_mean_free_path_along_worst_axis_1e-16_ohm_m2": 56.8}, "structure": {"cell": {"a": 6.226, "c": 8.524}, "sites": [["Ca", "2a", 0, 0, 0], ["Co", "8i", 0.1709, 0.1709, 0.4153], ["Ge", "4c", 0, 0.5, 0], ["Ge", "8i", 0.1783, 0.1783, 0.6987]], "relaxed_in": "r²SCAN", "starting_structure": "a calculated one from the Open Quantum Materials Database"}, "ground_state": {"method": "r²SCAN", "program": "dft", "energy_above_hull_meV_per_atom": 4, "magnetic_order": "none"}, "notes_on_the_results": {"notes": ["The plasma frequency is 3.03 eV in the ab plane and 1.66 along c, with a root mean square of 2.65. On their own k-mesh, these sums have 0.34 states per eV and atom at the Fermi level.", "The resistivity times λ is 21.5 × 10⁻¹⁶ Ω m² in the ab plane and 56.8 along c, with a harmonic mean of 27.1."]}, "run_times": {"this_property": ["r²SCAN single point with band energies (11 atoms, 7×7×7 k-mesh, bands at 50 k-points): 33 s on 4 vCPUs (AMD EPYC).", "r²SCAN single point with band energies, 2 runs (11 atoms, 7×7×7 k-mesh): 17 s (bands at 126 k-points) and 31 s (bands at 320 k-points) on 16 vCPUs (AMD EPYC).", "BoltzTraP2, band interpolation and Boltzmann transport, 2 runs (11 atoms, 4 bands): 5 s (50 irreducible k-points) and 5 s (126 irreducible k-points) on 4 vCPUs (AMD EPYC).", "Together these used 16 vCPU-minutes."]}}